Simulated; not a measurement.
{"formula": "C16H24Mn2N2O10", "space_group": "P-1", "property": "Bader charges", "method": {"name": "r²SCAN+rVV10, with Bader's analysis of the density", "program": "our DFT code", "known_error": "In our tests on over 100 crystals, our DFT code's and VASP's mean charges of an element differed by 0.01 e in the median, and by about 0.3 e at most, in perchlorates, where our DFT code's match a calculation with all the electrons."}, "notes": ["Sites are numbered by element in the order of the structure's list, and are given only where an element's atoms differ by 0.05 e or more.", "A Bader charge is not an oxidation state: in a salt it's usually smaller, and in an alloy it also counts how the atoms share the space.", "Our own script averages the atoms' charges, and gives any maximum of the density on a bond between two like atoms of a non-metal or metalloid to those atoms.", "The remaining notes are on the crystal's structure and ground state.", "Without a U, the gap in r²SCAN+rVV10 of a compound with moments on an open d shell can be several times too narrow.", "r²SCAN+rVV10 can choose the wrong magnetic order, or give one to a crystal that really has none."], "structure": {"cell": {"a": 6.412, "b": 7.955, "c": 10.248, "alpha": 100.66, "beta": 102.93, "gamma": 105.63}, "sites": [["N", "2i", 0.0508, 0.2819, 0.0418], ["H", "2i", 0.0184, 0.5108, 0.8386], ["H", "2i", 0.06, 0.4021, 0.3783], ["H", "2i", 0.051, 0.9889, 0.7633], ["H", "2i", 0.2553, 0.205, 0.83], ["H", "2i", 0.2442, 0.6479, 0.9893], ["H", "2i", 0.2454, 0.4579, 0.6912], ["H", "2i", 0.1829, 0.7308, 0.8404], ["H", "2i", 0.3431, 0.491, 0.1672], ["H", "2i", 0.2493, 0.0463, 0.9296], ["H", "2i", 0.2837, 0.2914, 0.225], ["H", "2i", 0.3958, 0.5508, 0.584], ["H", "2i", 0.3921, 0.2962, 0.0808], ["Mn", "2i", 0.3982, 0.9693, 0.3541], ["C", "2i", 0.0218, 0.8393, 0.0813], ["C", "2i", 0.039, 0.4165, 0.4821], ["C", "2i", 0.1091, 0.6483, 0.9035], ["C", "2i", 0.1431, 0.0961, 0.8579], ["C", "2i", 0.1479, 0.7505, 0.5205], ["C", "2i", 0.2598, 0.4342, 0.5859], ["C", "2i", 0.281, 0.3434, 0.1331], ["C", "2i", 0.3357, 0.2707, 0.5562], ["O", "2i", 0.1448, 0.7891, 0.4063], ["O", "2i", 0.2299, 0.896, 0.1452], ["O", "2i", 0.2876, 0.1842, 0.4309], ["O", "2i", 0.2976, 0.8351, 0.6342], ["O", "2i", 0.4496, 0.2341, 0.6578]], "relaxed_in": "r²SCAN+rVV10", "starting_structure": "a measured one from the Crystallography Open Database"}, "values": {"mean_charges_e": {"N": -1.3, "H": 0.06, "Mn": 1.53, "C": 0.68, "O": -1.29}, "charges_of_unlike_sites_e": {"H1": 0.05, "H2": 0.03, "H3": 0.09, "H4": 0.09, "H5": 0.06, "H6": 0.03, "H7": 0.07, "H8": 0.07, "H9": 0.05, "H10": 0.08, "H11": 0.06, "H12": 0.05, "C1": 1.45, "C2": 0.04, "C3": 0.31, "C4": -0.05, "C5": 1.71, "C6": 0.0, "C7": 0.31, "C8": 1.7}, "mean_basin_volumes_Å3": {"N": 10.9, "H": 6.1, "Mn": 10.6, "C": 7.2, "O": 16.0}}, "ground_state": {"method": "r²SCAN+rVV10", "program": "our DFT code", "energy_above_hull_meV_per_atom": 122, "magnetic_order": "antiferromagnetic"}, "run_times": {"this_property": ["Our DFT code, r²SCAN+rVV10 single point with Bader charges (54 atoms, 96 k-points, spin-polarised): 2.8 min on 16 vCPUs (AMD EPYC)."]}}